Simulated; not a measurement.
{"formula": "Zn(NO3)2", "space_group": "R3", "property": "Bader charges", "method": {"name": "r²SCAN+rVV10, with Bader's analysis of the density", "program": "our DFT code", "known_error": "In our tests on over 100 crystals, our DFT code's and VASP's mean charges of an element differed by 0.01 e in the median, and by about 0.3 e at most, in perchlorates, where our DFT code's match a calculation with all the electrons."}, "notes": ["A Bader charge is not an oxidation state: in a salt it's usually smaller, and in an alloy it also counts how the atoms share the space.", "Our own script averages the atoms' charges, and gives any maximum of the density on a bond between two like atoms of a non-metal or metalloid to those atoms.", "The remaining notes are on the crystal's structure and ground state.", "The gap of an oxide of Zn, Cd, In or tetravalent Sn in r²SCAN+rVV10 is often half the real one."], "caution": "The crystal's structure or ground state is in some doubt; see the notes after the results.", "structure": {"cell": {"a": 4.59, "c": 15.607}, "sites": [["Zn", "3a", 0, 0, 0], ["N", "3a", 0, 0, 0.251], ["N", "3a", 0, 0, 0.4169], ["O", "9b", 0.0621, 0.6703, 0.9181], ["O", "9b", 0.0622, 0.3916, 0.083]], "relaxed_in": "r²SCAN+rVV10", "starting_structure": "a calculated one from the Alexandria database"}, "values": {"mean_charges_e": {"Zn": 1.48, "N": 0.89, "O": -0.54}, "mean_basin_volumes_Å3": {"Zn": 9.1, "N": 5.0, "O": 12.6}}, "ground_state": {"method": "r²SCAN+rVV10", "program": "our DFT code", "energy_above_hull_meV_per_atom": 67, "magnetic_order": "none"}, "notes_on_the_results": {"notes": ["The remaining notes are on the crystal's structure and ground state.", "The crystal lies 67 meV per atom above another structure of this formula, one built by analogy with a form of CoN₂O₆, in space group R-3."]}, "run_times": {"this_property": ["Our DFT code, r²SCAN+rVV10 single point with Bader charges (9 atoms, 448 k-points): 26 s on 4 vCPUs (Intel Xeon)."]}}